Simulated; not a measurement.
{"formula": "CuMg3O4", "space_group": "Pm-3m", "property": "quasiparticle band gap", "method": {"name": "G₀W₀ from r²SCAN+U, without phonons or spin–orbit coupling", "program": "VASP 6.6.1", "known_error": "We have no test of this start against measurement, and in our tests on 16 magnetic insulators of 3d metals, G₀W₀ from r²SCAN missed the measured gap, mostly an optical one, by 0.35 eV on average and by 1.1 at worst, and was usually too narrow, but in one more, which r²SCAN leaves nearly without a gap, it was 2.3 eV too narrow."}, "notes": ["The remaining notes are on the crystal's structure and ground state.", "Without a U, r²SCAN can turn an insulating oxide or halide with moments into a metal.", "r²SCAN can give a metal moments that are too large, or that the real one lacks, and can choose the wrong order."], "caution": "The crystal's structure or ground state is in some doubt; see the notes after the results.", "values": {"band_gap_eV": null}, "structure": {"cell": {"a": 4.199}, "sites": [["Cu", "1a", 0, 0, 0], ["Mg", "3c", 0, 0.5, 0.5], ["O", "1b", 0.5, 0.5, 0.5], ["O", "3d", 0.5, 0, 0]], "relaxed_in": "r²SCAN", "starting_structure": "a calculated one from the Materials Project"}, "ground_state": {"method": "r²SCAN", "program": "our DFT code", "energy_above_hull_meV_per_atom": 30, "band_gap_eV": 0.0, "magnetic_order": "antiferromagnetic"}, "notes_on_the_results": {"notes": ["G₀W₀ gives no result, since VASP's run in r²SCAN+U ended with no gap, and so would screen the crystal as a metal.", "The remaining notes are on the crystal's structure and ground state.", "In its magnetic order, a distortion strains the crystal by up to 0.3%, which is averaged out in the structure that is given."]}, "run_times": {"this_property": ["VASP, ground state for G₀W₀, unfinished (16 atoms, 4 k-points): 2.1 min on 16 vCPUs (AMD EPYC)."]}}